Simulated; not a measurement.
{"formula": "Cu3V4S8", "space_group": "Cm", "property": "vacancy", "of": {"defect": "Cu vacancy", "site": ["Cu", "4b", 0.2412, 0.2444, 0.0008], "charge": 0}, "method": {"name": "r²SCAN supercell, relaxed in a fixed cell", "program": "dft", "known_error": "In 25 pure metals the vacancy's energy was 0.3 eV from the measured one on average and up to 1.1 eV off; no alloy or metallic compound was checked, and of magnetic compounds only two oxides, whose O vacancies were 0.3 and 0.9 eV too high."}, "notes": ["It is in a ferromagnetic supercell of 60 atoms that repeats every 10.0 Å.", "In the compound the chemical potential of Cu is at most its element's, and wherever it is lower, the vacancy costs less by as much.", "An element's sites are numbered in the order in which the structure lists them.", "The remaining notes are on the crystal's structure and ground state.", "Without a U, r²SCAN can turn an insulating sulfide or selenide with moments into a metal, as r²SCAN did GaV₄S₈ in our tests, though most such metals had no gap in HSE06 either.", "r²SCAN can give a metal moments that are too large, or that the real one lacks, and can choose the wrong order."], "caution": "The crystal's structure or ground state is in some doubt; see the notes after the results.", "structure": {"cell": {"a": 12.193, "b": 6.906, "c": 7.264, "beta": 123.8}, "sites": [["Cu", "2a", 0, 0, 0], ["Cu", "4b", 0.2412, 0.2444, 0.0008], ["V", "2a", 0.3554, 0, 0.5824], ["V", "2a", 0.8371, 0, 0.5677], ["V", "4b", 0.1092, 0.2765, 0.561], ["S", "2a", 0.0912, 0, 0.7892], ["S", "2a", 0.1183, 0, 0.3636], ["S", "2a", 0.6056, 0, 0.3193], ["S", "2a", 0.5984, 0, 0.8072], ["S", "4b", 0.3479, 0.2494, 0.8139], ["S", "4b", 0.3691, 0.2474, 0.365]], "relaxed_in": "r²SCAN", "starting_structure": "a measured one from the Crystallography Open Database"}, "values": {"formation_energy_with_its_atom_put_in_its_element_eV": 0.24, "the_same_with_no_atom_moved_eV": 0.61, "element_as": "fcc Cu (space group Fm-3m)", "change_of_net_moment_muB": -1.0}, "ground_state": {"method": "r²SCAN", "program": "dft", "energy_above_hull_meV_per_atom": 73, "magnetic_order": "ferromagnetic", "kind_of_order_is_decided_in_this_method": false}, "notes_on_the_results": {"notes": ["Of the sites that DFT relaxed, the cheapest is Cu2.", "Relaxing moves the nearest atoms: 4 S by between 0.13 Å inwards and 0.02 Å outwards.", "The vacancy is set against the supercell relaxed without it, which lies 0.09 eV under the undistorted crystal. A learned potential (PET-OMat) gave DFT its first guesses. It also pushed the atoms around this vacancy to look for other minima, and the lowest that it reached in that way led DFT to a higher form. Also relaxed: Cu2 from a pushed guess, 0.04 eV higher (its largest move is Cu's 2.01 Å and its shortest new contact is Cu–S at 2.30 Å); Cu1 from its first guess, 0.05 eV higher (its largest move is V's 0.25 Å); Cu1 from a pushed guess, 0.10 eV higher (its largest move is Cu's 2.04 Å and its shortest new contact is Cu–S at 2.26 Å).", "The remaining notes are on the crystal's structure and ground state.", "Its volume ends 6% larger than in the measured structure from which it began, which is beyond the usual error.", "The magnetic order is undecided, since the lowest states are too close to rank with confidence."]}, "run_times": {"this_property": ["The learned potential PET-OMat, relaxations of a supercell with a vacancy (59 atoms, 2 defect positions): 68 s on 16 vCPUs (AMD EPYC).", "r²SCAN relaxation in a fixed cell, 5 runs (16 k-points, spin-polarised): from 2.3 min (59 atoms, 11 steps) to 5.4 min (59 atoms, 8 steps) on 16 vCPUs, summing to 19 min.", "r²SCAN single point, 8 runs (spin-polarised): from 64 s (15 atoms, 576 k-points) to 15 min (60 atoms, 144 k-points) on 16 vCPUs, summing to 56 min.", "r²SCAN single point (15 atoms, 4×4×4 k-mesh, spin-polarised): 32 s on 4 vCPUs (AMD EPYC).", "Together these used 20 vCPU-hours.", "Its runs, timed or not, include those on the perfect crystal, but not any shared ones behind its element's energy."]}}